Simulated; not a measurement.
{"formula": "SrMgIn", "space_group": "Pnma", "property": "orbital make-up of the electronic states", "method": {"name": "r²SCAN, with Löwdin's projections of the states", "program": "our DFT code", "known_error": "In our tests on 61 crystals, our DFT code and VASP agreed within 0.05 eV on a centre and 1 point on a share nine times in ten, but another choice of orbitals often changes a share by 10 to 60% of itself, and typically moves a centre by 0.1 eV, or by 0.3 for an early metal's d and 0.7 for a metal's p."}, "notes": ["Our DFT code projects the states on free atoms' orbitals, made orthogonal by Löwdin's method, and our own script averages over energy, so counts and shares are approximate.", "A shell's centre is the mean energy of the middle 80% of its filled states, over all its element's atoms, and its marks are the means around their 10% and 90% points. Its count includes its share of the bonds, so a formally empty shell has one too.", "Energies are from the Fermi level, and states are counted down to −17 eV. A shell may have gaps between its marks, so its centre is a mean and needn't be a level. Weight in a distant band can pull a mark far out, and the centre too.", "Densities of states are of both spins, and are converged to about 5%, except beside narrow peaks and in dips. Those at the Fermi level are averaged over about 0.1 eV, so beside a steep edge they take in its tail.", "The rest of the states lies in shells that aren't named, such as most elements' outer s, or in no orbital, as between the atoms. Most metals' empty p shells aren't projected on, so their neighbours' counts and shares take in part of that weight.", "The empty d shell of Sr is projected on for the shares, and not for the counts.", "The d shell of Sr is wide enough to take in part of the neighbours' states, so its weight at the Fermi level can be too high.", "These states are calculated without spin–orbit coupling, which would split In 5p."], "caution": "The crystal's structure or ground state is in some doubt; see the notes after the results.", "values": {"filled_shells": {"In 5s": {"electrons_per_atom": 1.6, "centre_eV": -5.32, "lower_mark_eV": -6.4, "upper_mark_eV": -2.4}, "In 5p": {"electrons_per_atom": 3.6, "centre_eV": -1.28, "lower_mark_eV": -3.0, "upper_mark_eV": -0.2}}, "states_at_the_fermi_level_per_eV_per_atom": 0.7, "mean_states_per_eV_per_atom_in_ranges_from_the_fermi_level": {"−1.5 to 0 eV": 0.64, "−0.3 to 0 eV": 0.69, "0 to 0.3 eV": 0.54, "0 to 1.5 eV": 0.41}, "shares_at_the_fermi_level_percent": {"In 5p": 58, "Sr 4d": 33, "In 5s": 1, "the rest": 8}, "states_at_the_fermi_level_per_eV_per_atom_of_its_element": {"Sr 4d": 0.68, "In 5s": 0.026, "In 5p": 1.22}}, "structure": {"cell": {"a": 8.219, "b": 5.025, "c": 8.867}, "sites": [["Sr", "4c", 0.0055, 0.25, 0.1946], ["Mg", "4c", 0.1645, 0.25, 0.5725], ["In", "4c", 0.292, 0.25, 0.8978]], "relaxed_in": "r²SCAN", "starting_structure": "a calculated one from the Open Quantum Materials Database"}, "ground_state": {"method": "r²SCAN", "program": "our DFT code", "energy_above_hull_meV_per_atom": 9, "magnetic_order": "none"}, "notes_on_the_results": {"notes": ["Within 1.5 eV of the Fermi level the density of states, per eV and atom and averaged over about 0.1 eV, is highest (0.80) at −0.60 eV. It stays above half of that from −1.48 to +0.38 eV. Within 1.5 eV of the Fermi level it is lowest (0.19) at +0.75 eV.", "The remaining notes are on the crystal's structure and ground state.", "The crystal lies 9 meV per atom above another structure of this formula, one built by analogy with a form of SrMgPt, in space group P4/nmm."]}, "run_times": {"this_property": ["Our DFT code, r²SCAN single point with density of states, 2 runs (12 atoms, 140 k-points, 832-point k-mesh for the density of states): 31 to 41 s each on 16 vCPUs (AMD EPYC).", "Of these, the runs added for the analysis of the shells (methods run: r²SCAN) used 8.3 vCPU-minutes.", "Of these, the runs added for the analysis of the Fermi level (methods run: r²SCAN) used 11 vCPU-minutes.", "A calculation may also rest on runs that weren't added for it."]}}